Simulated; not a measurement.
{"title": "Ligand's swap with surface hydrogen, on Ge(100)-(2×1), with one H on each dimer atom: InMe₃ swaps Me for the hydrogen of Ge–H", "sort": "ligand's swap with surface hydrogen", "process": "Steps of this sort occur in area-selective deposition. These molecules and this surface are one of many combinations that were calculated for comparison, and need not be a working process.", "equation": "Ge–H* + InMe₃ → Ge–Me* + InHMe₂", "notation": "A star marks what is bound to the surface. Me is methyl.", "surface": "Ge(100)-(2×1), with one H on each dimer atom", "molecules": ["InMe₃, trimethylindium (TMIn)"], "series": [{"series": "on several surfaces: InMe₃ swaps Me for the hydrogen of X–H", "what_changes": "the surface", "here": "Ge(100)-(2×1), with one H on each dimer atom"}, {"series": "on Ge(100)-(2×1), with one H on each dimer atom: MMe₃ swaps Me for the hydrogen of Ge–H", "what_changes": "the central atom M", "here": "In"}], "method": {"slab": "The slab was cut from the bulk crystal, with 7 atomic layers and an H-capped back. The lowest 2 layers and their H are held. The cell has r²SCAN+rVV10's own lattice constants. For this record DFT relaxed all but the 32 held atoms of the slab's 80 (Ge₅₆H₂₄), in a periodic cell of 11.31 by 11.31 Å at 90° (1.28 nm²) that is 27.5 Å high.", "dft": "Plane-wave PAW DFT in our DFT code, with a cutoff of 510 eV (around which the plane waves fade out), a 2×2 mesh of k-points shifted from Γ by 0.5 and 0.5 of a step, Gaussian smearing of 0.01 eV and a dipole correction. Each gas is one molecule in a box, at the same cutoff. Structures were converged on r²SCAN+rVV10's own forces, to 0.03 eV/Å unless a doubt says otherwise, by our optimiser, in which a learned potential only chooses the next point. Each energy is then a single point with a search for lower electronic states, magnetic ones included. The values in HSE06-D3(BJ), rev-vdW-DF2, RPBE and ωB97M-V are such single points on r²SCAN+rVV10's structures, and not those methods' own minima or saddles. RPBE has no dispersion term, so can put a state that dispersion binds, as it does a large adsorbed molecule, far too high.", "search": "Paths were searched with the potential PET-MAD (PET-MAD-S 1.6, learned from r²SCAN without spin), with D3(BJ) added. From 2 choices of reacting atoms it relaxed 224 poses with the bonds half made, tried to climb from 32 of them to saddles, and drove the bonds from 20 other starts, and found 8 paths, repeats included. A second learned potential made 152 further searches for saddles and relaxed 200 poses of the adsorbed gas. 4 of the lowest paths were then tried in DFT. The record gives one that runs downhill from the gas if there is one, and otherwise the lowest, preferring those without side reactions. Each saddle has a negative curvature in DFT, and was followed down on both sides. A lower path, or another reaction altogether, may exist. Any barrier between the gas and the path's start wasn't searched for in DFT.", "zero_point_terms": "They are harmonic, from the vibrations of 19 atoms at and around the reacting bonds, with all the others held. Each is for r²SCAN+rVV10's own states, and needn't suit a method whose value is between others.", "warnings": "The optimiser's points go through the program's interface for dynamics, which can warn of a trajectory's energy whenever the search jumps to an unrelated structure. A real change of electronic state at a given structure shows against its single point, and is then listed as a doubt."}, "known_errors": ["This sort of step hasn't been checked against measurements. Where 17 of our saddles' energies from the gas were set against experiments, mostly for small molecules on silicon and metals, r²SCAN+rVV10 was off by 0.38 eV on average (70% of their mean size), and too low in 16. On the same structures the error was 0.30 eV (55%) in rev-vdW-DF2, 0.28 eV (51%) in RPBE.", "In 97 random steps of this kind, searched with one potential, a second search with twice the tries found a path more than 0.1 eV lower, or one with no barrier, in 16, where barriers averaged 0.9 eV. Three slower ones hadn't ended, and neither search can find a mechanism that wasn't among its routes.", "On our structures, mostly of non-metals, VASP's single points repeated 133 of r²SCAN+rVV10's barriers to 0.008 eV on average (1% of their mean size), and 159 reaction energies to 0.012 eV (1%). A finer k-mesh moved such values by under 0.01 eV on average (under 1%), and by 0.17 eV at most.", "Energies are electronic ones, extrapolated to no smearing, with no zero-point, thermal or entropy terms and no spin–orbit coupling. They hold for this slab and coverage, and the slab's size wasn't varied for this case."], "reacting_bonds": {"site_and_mechanism": "at a GeH bonded to three Ge", "bonds_to_form": ["Ge50–C82", "In81–H74"], "bonds_to_break": ["Ge50–H74"], "bonds_free_to_break_or_stay": ["In81–C82"]}, "outcome": "One saddle was found on the path.", "values": [{"quantity": "barrier", "definition": "The energy of the saddle less that of the adsorbed complex. The path itself starts 0.03 eV above the latter, and no barrier between those two was calculated.", "eV": {"r²SCAN+rVV10": 1.22, "HSE06-D3(BJ)": 1.27, "rev-vdW-DF2": 1.12, "RPBE": 1.29, "ωB97M-V": 1.49}, "agreement": "The slab's 4 methods with dispersion span 0.37 eV, or 30% of r²SCAN+rVV10's value.", "zero_point_term_to_add_eV": {"r²SCAN+rVV10": -0.01}}, {"quantity": "saddle's energy from the gas", "definition": "The energy of the saddle less that of the reactants apart. It's negative where the saddle lies below the gas's level.", "eV": {"r²SCAN+rVV10": 0.65, "HSE06-D3(BJ)": 0.58, "rev-vdW-DF2": 0.64, "RPBE": 1.63, "ωB97M-V": 0.89}, "agreement": "The slab's 4 methods with dispersion agree on the sign, and span 0.31 eV, or 48% of r²SCAN+rVV10's value. RPBE, without dispersion, has the same sign as r²SCAN+rVV10.", "zero_point_term_to_add_eV": {"r²SCAN+rVV10": 0.03}}, {"quantity": "reverse barrier", "definition": "The energy of the saddle less that of the path's end.", "eV": {"r²SCAN+rVV10": 1.23, "HSE06-D3(BJ)": 1.31, "rev-vdW-DF2": 1.09, "RPBE": 1.07, "ωB97M-V": 1.51}, "agreement": "The slab's 4 methods with dispersion span 0.42 eV, or 34% of r²SCAN+rVV10's value.", "zero_point_term_to_add_eV": {"r²SCAN+rVV10": -0.03}}, {"quantity": "largest rise", "definition": "Each method's own largest rise from one state to a later one, between the reactants and the products, among the states that it calculated. In r²SCAN+rVV10 it's from the adsorbed complex to the saddle.", "eV": {"r²SCAN+rVV10": 1.22, "HSE06-D3(BJ)": 1.27, "rev-vdW-DF2": 1.12, "RPBE": 1.63, "ωB97M-V": 1.49}, "agreement": "The slab's 4 methods with dispersion span 0.37 eV, or 30% of r²SCAN+rVV10's value.", "zero_point_term_to_add_eV": {"r²SCAN+rVV10": -0.01}}, {"quantity": "adsorption energy", "definition": "The energy of the adsorbed complex less that of the reactants apart. It's negative where the gas binds, before it reacts. Only places near the reacting sites were searched.", "eV": {"r²SCAN+rVV10": -0.56, "HSE06-D3(BJ)": -0.69, "rev-vdW-DF2": -0.47, "RPBE": 0.34, "ωB97M-V": -0.6}, "agreement": "The slab's 4 methods with dispersion agree on the sign, and span 0.22 eV, or 39% of r²SCAN+rVV10's value. RPBE, without dispersion, has the opposite sign to r²SCAN+rVV10.", "zero_point_term_to_add_eV": {"r²SCAN+rVV10": 0.03}}, {"quantity": "reaction energy", "definition": "The energy of the products apart less that of the reactants apart. It's negative where the step releases energy. The surface after was relaxed from this path's end, and may not be in its lowest form.", "eV": {"r²SCAN+rVV10": -0.09, "HSE06-D3(BJ)": -0.12, "rev-vdW-DF2": -0.1, "RPBE": 0.01, "ωB97M-V": -0.09}, "agreement": "The slab's 4 methods with dispersion agree on the sign, and span 0.03 eV.", "zero_point_term_to_add_eV": {"r²SCAN+rVV10": -0.01}}, {"quantity": "reaction energy before anything leaves", "definition": "The energy of the path's end less that of the reactants apart.", "eV": {"r²SCAN+rVV10": -0.57, "HSE06-D3(BJ)": -0.73, "rev-vdW-DF2": -0.45, "RPBE": 0.56, "ωB97M-V": -0.62}, "agreement": "The slab's 4 methods with dispersion agree on the sign, and span 0.28 eV, or 49% of r²SCAN+rVV10's value. RPBE, without dispersion, has the opposite sign to r²SCAN+rVV10.", "zero_point_term_to_add_eV": {"r²SCAN+rVV10": 0.06}}, {"quantity": "desorption energy of what leaves", "definition": "The energy of the products apart less that of the path's end. It includes the surface's relaxation afterwards, and no barrier to it was searched for.", "eV": {"r²SCAN+rVV10": 0.49, "HSE06-D3(BJ)": 0.61, "rev-vdW-DF2": 0.35, "RPBE": -0.55, "ωB97M-V": 0.53}, "agreement": "The slab's 4 methods with dispersion agree on the sign, and span 0.26 eV, or 53% of r²SCAN+rVV10's value. RPBE, without dispersion, has the opposite sign to r²SCAN+rVV10.", "zero_point_term_to_add_eV": {"r²SCAN+rVV10": -0.06}}], "rate_constants": {"about": "log₁₀ of rates in s⁻¹ over one saddle at one site, by harmonic transition-state theory. Each takes its method's energies, and r²SCAN+rVV10's quantum vibrations of the atoms that the zero-point terms cover, with those under 50 cm⁻¹ raised to that. The spread is that of the methods with dispersion. It isn't the whole error, since tunnelling, other paths, anharmonic motion and the other atoms' entropy are left out. None is given where a barrier is too low for the theory, or from a molecule that the method binds by under 3kT. They haven't been checked against measurements, and aren't rates of growth or etching.", "tables": [{"of": "From the gas over the saddle. It's for a free site and an ideal gas at 1 Torr, and holds while adsorbed molecules mostly desorb again. None is given where they would mostly fill the site.", "rates": [{"celsius": 100, "log10_per_second": {"r²SCAN+rVV10": -9.7, "HSE06-D3(BJ)": -8.8, "rev-vdW-DF2": -9.6, "RPBE": -22.9, "ωB97M-V": -13.0}, "spread_in_decades": 4.2}, {"celsius": 200, "log10_per_second": {"r²SCAN+rVV10": -7.7, "HSE06-D3(BJ)": -7.0, "rev-vdW-DF2": -7.6, "RPBE": -18.1, "ωB97M-V": -10.3}, "spread_in_decades": 3.3}, {"celsius": 300, "log10_per_second": {"r²SCAN+rVV10": -6.4, "HSE06-D3(BJ)": -5.8, "rev-vdW-DF2": -6.3, "RPBE": -14.9, "ωB97M-V": -8.5}, "spread_in_decades": 2.7}, {"celsius": 400, "log10_per_second": {"r²SCAN+rVV10": -5.4, "HSE06-D3(BJ)": -4.9, "rev-vdW-DF2": -5.3, "RPBE": -12.7, "ωB97M-V": -7.2}, "spread_in_decades": 2.3}]}, {"of": "From the adsorbed complex over the saddle. The molecule can desorb instead, so this doesn't rank gases by how readily they react.", "rates": [{"celsius": 100, "log10_per_second": {"r²SCAN+rVV10": -3.9, "HSE06-D3(BJ)": -4.7, "rev-vdW-DF2": -2.5, "RPBE": null, "ωB97M-V": -7.6}, "spread_in_decades": 5.1}, {"celsius": 200, "log10_per_second": {"r²SCAN+rVV10": -0.5, "HSE06-D3(BJ)": -1.0, "rev-vdW-DF2": 0.6, "RPBE": null, "ωB97M-V": -3.4}, "spread_in_decades": 4.0}, {"celsius": 300, "log10_per_second": {"r²SCAN+rVV10": 1.8, "HSE06-D3(BJ)": 1.3, "rev-vdW-DF2": 2.7, "RPBE": null, "ωB97M-V": -0.6}, "spread_in_decades": 3.3}, {"celsius": 400, "log10_per_second": {"r²SCAN+rVV10": 3.4, "HSE06-D3(BJ)": 3.0, "rev-vdW-DF2": 4.1, "RPBE": null, "ωB97M-V": 1.3}, "spread_in_decades": 2.8}]}, {"of": "Backwards from the path's end over the saddle. The molecule can desorb instead, so this doesn't rank gases by how readily they react.", "rates": [{"celsius": 100, "log10_per_second": {"r²SCAN+rVV10": -3.6, "HSE06-D3(BJ)": -4.7, "rev-vdW-DF2": -1.7, "RPBE": null, "ωB97M-V": -7.4}, "spread_in_decades": 5.7}, {"celsius": 200, "log10_per_second": {"r²SCAN+rVV10": -0.1, "HSE06-D3(BJ)": -1.0, "rev-vdW-DF2": 1.4, "RPBE": null, "ωB97M-V": -3.2}, "spread_in_decades": 4.6}, {"celsius": 300, "log10_per_second": {"r²SCAN+rVV10": 2.1, "HSE06-D3(BJ)": 1.4, "rev-vdW-DF2": 3.4, "RPBE": null, "ωB97M-V": -0.4}, "spread_in_decades": 3.8}, {"celsius": 400, "log10_per_second": {"r²SCAN+rVV10": 3.7, "HSE06-D3(BJ)": 3.1, "rev-vdW-DF2": 4.8, "RPBE": null, "ωB97M-V": 1.6}, "spread_in_decades": 3.2}]}]}, "notes": ["A separate search over sites and conformers found no product of this equation alone that lies more than 0.05 eV below this path's."], "states": {"about": "All of these are r²SCAN+rVV10's, unless a key names another method. An atom's number is its place in the cell, and a bonded neighbour is any atom within about 1.3 times the sum of the covalent radii, which at a saddle can be a mere contact. Energies count from the surface before the step, with any arriving gas far away. An imaginary wavenumber is from DFT's curvature along a direction that the optimiser's model gave, so its size is a lower limit. Stiff vibrations are the harmonic ones above 1300 cm⁻¹, of the atoms around the reacting bonds alone. Bader's charges are left out where their basins were doubtful, and on a slab with covalent bonds between like atoms, where their signs can mislead. Löwdin's are on another scale, and are too positive by the electrons that their orbitals miss, as their mean shows. A slab's gap and edges are those of the whole thin slab at its k-points, surface states and underside included, so they aren't the material's own. Those points omit Γ, so they can overstate even the slab's gap, and serve only to compare states. Where a molecule has no bound empty level, its LUMO is a state of its box. The dipole is the whole cell's, and is positive where its positive end is on top.", "in_order": [{"state": "the surface before the step", "is": "a minimum", "lengths_Å": {"Ge50–H74": 1.54}, "stiff_vibrations_per_cm": [2048, 2056], "bonded_neighbours_Å": {"Ge50": "H74 1.54, Ge42 2.45, Ge47 2.45, Ge53 2.50", "H74": "Ge50 1.54"}, "loewdin_charges_e": {"Ge50": 0.1, "H74": -0.02, "mean of all atoms": 0.03}, "gap_eV": {"r²SCAN+rVV10": 1.39, "HSE06-D3(BJ)": 1.79}, "band_edges_from_the_vacuum_eV": {"r²SCAN+rVV10": {"highest_filled": -4.93, "lowest_empty": -3.54}, "HSE06-D3(BJ)": {"highest_filled": -5.11, "lowest_empty": -3.32}}, "dipole_e_Å": -0.01}, {"state": "the arriving gas", "is": "a molecule of InC₃H₉", "lengths_Å": {"In81–C82": 2.17}, "bonded_neighbours_Å": {"In81": "C82 2.17, C86 2.17, C90 2.17", "C82": "H85 1.09, H84 1.09, H83 1.09, In81 2.17"}, "loewdin_charges_e": {"In81": 1.01, "C82": -0.81, "mean of all atoms": 0.03}, "homo_lumo_gap_eV": {"r²SCAN+rVV10": 4.75, "HSE06-D3(BJ)": 5.39}}, {"state": "the adsorbed complex", "is": "a minimum off the path, the lowest that was found with the gas whole, which may lie at another site", "energy_eV": -0.56, "lengths_Å": {"In81–C82": 2.18, "In81–H74": 2.21, "In81–Ge50": 3.65}, "bonded_neighbours_Å": {"Ge50": "H74 1.56, Ge47 2.45, Ge42 2.45, Ge53 2.49", "H74": "Ge50 1.56, In81 2.21", "In81": "C90 2.17, C82 2.18, C86 2.18, H74 2.21", "C82": "H84 1.09, H83 1.09, H85 1.09, In81 2.18"}, "loewdin_charges_e": {"Ge50": 0.14, "H74": -0.07, "In81": 0.9, "C82": -0.78, "mean of all atoms": 0.03}, "gap_eV": {"r²SCAN+rVV10": 1.39, "HSE06-D3(BJ)": 1.79}, "dipole_e_Å": -0.11}, {"state": "the path's start", "is": "a minimum", "energy_eV": -0.53, "lengths_Å": {"Ge50–C82": 4.1, "In81–H74": 2.24, "Ge50–H74": 1.56, "In81–C82": 2.18}}, {"state": "the saddle", "is": "a saddle", "energy_eV": 0.65, "lengths_Å": {"Ge50–C82": 2.57, "In81–H74": 1.9, "Ge50–H74": 1.76, "In81–C82": 2.37}, "angles_deg": {"H74–Ge50–C82": 87, "In81–C82–Ge50": 74, "Ge50–H74–In81": 109, "C82–In81–H74": 90}, "imaginary_wavenumber_per_cm": 174, "bonded_neighbours_Å": {"Ge50": "H74 1.76, Ge42 2.45, Ge47 2.47, Ge53 2.67, In81 2.98", "H74": "Ge50 1.76, In81 1.90", "In81": "H74 1.90, C90 2.15, C86 2.15, C82 2.37, Ge50 2.98", "C82": "H83 1.09, H84 1.09, H85 1.10, In81 2.37"}, "loewdin_charges_e": {"Ge50": 0.26, "H74": -0.13, "In81": 0.84, "C82": -0.75, "mean of all atoms": 0.03}, "gap_eV": {"r²SCAN+rVV10": 1.3, "HSE06-D3(BJ)": 1.7}, "dipole_e_Å": 0.15}, {"state": "the path's end", "is": "a minimum", "energy_eV": -0.57, "lengths_Å": {"Ge50–C82": 1.98, "In81–H74": 1.77, "Ge50–H74": 2.8, "In81–C82": 3.03}, "bonded_neighbours_Å": {"Ge50": "C82 1.98, Ge47 2.46, Ge42 2.46, Ge53 2.49", "H74": "In81 1.77", "In81": "H74 1.77, H75 2.16, C90 2.17, C86 2.17, Ge51 3.25", "C82": "H84 1.09, H83 1.09, H85 1.09, Ge50 1.98"}, "loewdin_charges_e": {"Ge50": 0.3, "H74": -0.21, "In81": 0.72, "C82": -0.67, "mean of all atoms": 0.03}, "gap_eV": {"r²SCAN+rVV10": 1.39, "HSE06-D3(BJ)": 1.79}, "dipole_e_Å": 0.05, "other_bonds_since_the_reactants": "Ge51–In81 and H75–In81 formed"}, {"state": "the surface after the step", "is": "a minimum", "lengths_Å": {"Ge50–C82": 1.98}, "stiff_vibrations_per_cm": [1450, 1454, 2034, 3044, 3134, 3136], "bonded_neighbours_Å": {"Ge50": "C82 1.98, Ge42 2.45, Ge47 2.45, Ge53 2.50", "C82": "H84 1.09, H85 1.09, H83 1.09, Ge50 1.98"}, "loewdin_charges_e": {"Ge50": 0.29, "C82": -0.68, "mean of all atoms": 0.03}, "gap_eV": {"r²SCAN+rVV10": 1.39, "HSE06-D3(BJ)": 1.78}, "band_edges_from_the_vacuum_eV": {"r²SCAN+rVV10": {"highest_filled": -4.78, "lowest_empty": -3.39}, "HSE06-D3(BJ)": {"highest_filled": -4.96, "lowest_empty": -3.18}}, "dipole_e_Å": 0.1}, {"state": "the leaving gas", "is": "a molecule of InC₂H₇", "lengths_Å": {"In81–H74": 1.74}, "bonded_neighbours_Å": {"H74": "In81 1.74", "In81": "H74 1.74, C86 2.16, C90 2.16"}, "loewdin_charges_e": {"H74": -0.17, "In81": 0.87, "mean of all atoms": 0.03}, "homo_lumo_gap_eV": {"r²SCAN+rVV10": 4.62, "HSE06-D3(BJ)": 5.24}}]}, "structures": {"about": "Positions in Å of the reacting groups and the atoms that hold them, with the vacuum along +z. The slab is periodic in its plane, so two bonded atoms may be printed a cell apart. The minima and saddles are r²SCAN+rVV10's.", "the path's start": "Ge42 7.14 6.97 14.01; Ge47 9.99 9.83 13.97; Ge50 9.04 7.95 15.20; Ge51 5.13 11.84 15.27; Ge53 10.79 6.18 15.26; H74 8.72 8.41 16.66; H75 5.53 11.49 16.71; In81 7.49 7.93 18.47; C82 8.19 5.88 18.63; H83 9.05 5.80 19.30; H84 8.50 5.51 17.65; H85 7.40 5.22 18.99; C86 5.53 8.33 17.58; H87 5.62 8.40 16.49; H88 5.12 9.28 17.94; H89 4.83 7.53 17.81; C90 8.54 9.56 19.46; H91 8.14 9.68 20.47; H92 9.60 9.36 19.53; H93 8.39 10.49 18.92", "the saddle": "Ge42 7.13 6.97 13.98; Ge47 10.00 9.82 13.97; Ge50 8.86 8.08 15.31; Ge51 5.13 11.85 15.26; Ge53 10.77 6.22 15.30; H74 7.76 9.37 15.75; H75 5.51 11.48 16.71; In81 7.40 9.25 17.62; C82 8.84 7.38 17.77; H83 9.92 7.52 17.83; H84 8.60 6.39 17.38; H85 8.46 7.39 18.81; C86 5.44 8.37 17.76; H87 5.14 7.99 16.78; H88 4.71 9.10 18.09; H89 5.46 7.53 18.45; C90 8.49 10.89 18.49; H91 8.66 10.70 19.56; H92 9.46 10.98 18.00; H93 7.94 11.82 18.38", "the path's end": "Ge42 7.19 7.00 14.05; Ge47 9.97 9.78 14.05; Ge50 9.09 7.88 15.33; Ge51 5.04 11.93 15.18; Ge53 10.85 6.12 15.19; H74 7.16 9.88 15.67; H75 5.29 11.68 16.71; In81 6.75 10.22 17.35; C82 8.90 8.08 17.30; H83 9.17 9.10 17.61; H84 9.59 7.39 17.78; H85 7.89 7.83 17.62; C86 5.31 8.90 18.30; H87 5.07 8.05 17.65; H88 4.39 9.43 18.52; H89 5.72 8.52 19.24; C90 8.00 11.64 18.40; H91 8.38 11.19 19.32; H92 8.85 11.94 17.78; H93 7.43 12.53 18.67"}, "run_times": ["search for the step's paths with the learned potential PET-MAD and D3(BJ) (93 atoms): 1,936 s on 16 vCPUs (Intel Xeon).", "first guesses at the step's saddles with the learned potential PET-MAD and D3(BJ) (93 atoms): 450 s on 16 vCPUs (AMD EPYC).", "searches for saddles and their ends with a learned potential, and not DFT, 3 runs (93 atoms): 15 to 182 s each on one shared H100.", "turning groups about their bonds, with no energies: 3 s on 4 vCPUs (AMD EPYC).", "relaxations with a learned potential, and not DFT, 2 runs (83 to 93 atoms): 17 to 22 s each on one shared H100.", "checks of the proposed structures with the learned potential PET-MAD and D3(BJ), 2 runs (93 atoms): 26 to 67 s each on 8 vCPUs (AMD EPYC, Intel Xeon).", "r²SCAN+rVV10 relaxation in our DFT code, with the learned potential PET-MAD choosing the steps, 9 runs (80 to 93 atoms): 43 to 236 s each on 16 vCPUs (AMD EPYC, Intel Xeon).", "r²SCAN+rVV10 single point in our DFT code, with a search for lower electronic states, 12 runs (80 to 93 atoms): 157 to 596 s each on 16 vCPUs (AMD EPYC, AMD EPYC 9755, Intel Xeon, Intel Xeon Platinum 8488C).", "r²SCAN+rVV10 relaxation of a molecule in our DFT code, with the learned potential PET-MAD choosing the steps, 2 runs (10 to 13 atoms): 16 to 22 s each on 8 vCPUs (AMD EPYC).", "r²SCAN+rVV10 single point of a molecule in our DFT code, with a search for lower electronic states, 2 runs (10 to 13 atoms): 22 to 23 s each on 8 vCPUs (AMD EPYC).", "r²SCAN+rVV10 search for saddles and their ends in our DFT code, with the learned potential PET-MAD choosing the steps (93 atoms): 1,620 s on 16 vCPUs (AMD EPYC).", "search for the lowest product with the learned potential PET-MAD and D3(BJ) (93 atoms): 92 s on 16 vCPUs (Intel Xeon).", "rev-vdW-DF2 single point of a molecule in our DFT code, with a search for lower electronic states, 2 runs (10 to 13 atoms): 26 to 30 s each on 8 vCPUs (AMD EPYC, AMD EPYC 9755).", "RPBE single point of a molecule in our DFT code, with a search for lower electronic states, 2 runs (10 to 13 atoms): 18 to 46 s each on 8 vCPUs (AMD EPYC, Intel Xeon).", "HSE06-D3(BJ) single point of a molecule in our DFT code, with a search for lower electronic states, 2 runs (10 to 13 atoms): 33 to 39 s each on 8 vCPUs (AMD EPYC, AMD EPYC 9755).", "ωB97M-V single point of a molecule in our DFT code, with a search for lower electronic states, 2 runs (10 to 13 atoms): 93 to 289 s each on 8 vCPUs (AMD EPYC, Intel Xeon).", "rev-vdW-DF2 single point in our DFT code, with a search for lower electronic states (80 atoms): 61 s on 16 vCPUs (AMD EPYC).", "RPBE single point in our DFT code, with a search for lower electronic states (80 atoms): 61 s on 16 vCPUs (AMD EPYC).", "HSE06-D3(BJ) single point in our DFT code, with a search for lower electronic states (80 atoms): 19 s on one H200.", "ωB97M-V single point in our DFT code, with a search for lower electronic states (80 atoms): 48 s on one H200.", "rev-vdW-DF2 single points on 4 structures in our DFT code, with a search for lower electronic states (93 atoms): 403 s on 16 vCPUs (AMD EPYC).", "RPBE single points on 4 structures in our DFT code, with a search for lower electronic states (93 atoms): 542 s on 16 vCPUs (AMD EPYC 9755).", "HSE06-D3(BJ) single points on 4 structures in our DFT code, with a search for lower electronic states (93 atoms): 5,552 s on 16 vCPUs (Intel Xeon).", "ωB97M-V single points on 4 structures in our DFT code, with a search for lower electronic states (93 atoms): 12,148 s on 16 vCPUs (Intel Xeon).", "r²SCAN+rVV10 force constants by finite differences in our DFT code, 5 runs (80 to 93 atoms): 410 to 2,714 s each on 16 vCPUs (AMD EPYC, Intel Xeon).", "r²SCAN+rVV10 force constants by finite differences in our DFT code, 2 runs (10 to 13 atoms): 418 to 756 s each on 8 vCPUs (AMD EPYC, Intel Xeon)."]}